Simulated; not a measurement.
{"formula": "Y8GeSb5", "space_group": "I-4", "property": "Bader charges", "method": {"name": "r²SCAN+rVV10, with Bader's analysis of the density", "program": "our DFT code", "known_error": "In our tests on over 100 crystals, our DFT code's and VASP's mean charges of an element differed by 0.01 e in the median, and by about 0.3 e at most, in perchlorates, where our DFT code's match a calculation with all the electrons."}, "notes": ["A Bader charge is not an oxidation state: in a salt it's usually smaller, and in an alloy it also counts how the atoms share the space.", "Our own script averages the atoms' charges, and gives any maximum of the density on a bond between two like atoms of a non-metal or metalloid to those atoms.", "Electrons between the atoms, as in an electride, count as an atom's unless the density has a maximum there.", "The values leave out spin–orbit coupling."], "caution": "The crystal's structure or ground state is in some doubt; see the notes after the results.", "structure": {"cell": {"a": 9.087, "c": 9.22}, "sites": [["Y", "8g", 0.071, 0.1769, 0.2988], ["Y", "8g", 0.0717, 0.3081, 0.9489], ["Ge", "2a", 0, 0, 0], ["Sb", "2c", 0, 0.5, 0.25], ["Sb", "8g", 0.1203, 0.2518, 0.6229]], "relaxed_in": "r²SCAN+rVV10", "starting_structure": "a calculated one from the Alexandria database"}, "values": {"mean_charges_e": {"Y": 1.51, "Ge": -2.24, "Sb": -1.96}, "mean_basin_volumes_Å3": {"Y": 17.9, "Ge": 36.0, "Sb": 40.4}}, "ground_state": {"method": "r²SCAN+rVV10", "program": "our DFT code", "energy_above_hull_meV_per_atom": 42, "magnetic_order": "ferromagnetic"}, "notes_on_the_results": {"notes": ["The remaining notes are on the crystal's structure and ground state.", "DFT often gives a metal weak moments that the real one lacks, so this one's may not be real."]}, "run_times": {"this_property": ["Our DFT code, r²SCAN+rVV10 single point with Bader charges (14 atoms, 256 k-points, spin-polarised): 82 s on 16 vCPUs (AMD EPYC)."]}}